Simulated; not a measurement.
{"material": "amorphous Ba₀.₈Al₀.₂O₁.₁ on 4H-SiC", "family": "amorphous insulators on GaN and silicon carbide", "design": {"channel": "4H-SiC", "host": "Ba", "guest": "Al", "share": 0.2, "nitrogen": 0}, "what": "one cell of amorphous Ba₀.₈Al₀.₂O₁.₁", "formula": "Al10Ba40O55", "method": "Quenched from the melt with the learned potential PET-MAD, which also gave the vibrations, and relaxed with its cell in r²SCAN (our DFT code). The gap with vibrations is from one snapshot, so its difference from the gap at rest is noisy. A gap is at Γ. It passes over one filled level for every 20 anions, and up to as many empty ones that are spread over fewer than ten atoms. Our DFT code is version 0.2.0, and VASP is version 6.6.1, in our patched build r10. PET-MAD gives forces in two ways, as the gradient of its energy and by a quicker direct prediction, which needn't agree with it. This cell was quenched with the gradient, and the glasses in the method's own check against measurements with the direct forces. The optical permittivity is from r²SCAN in VASP.", "check_against_measurements": {"summary": "Barriers for holes were compared with 18 photoemission values from three groups, mostly of simple oxides on GaN. A change of insulator within one group's values was 0.63 eV off, against 1.03 eV for predicting no change, but among the metal oxides alone it was hardly better than predicting no change. Barriers for electrons failed the same check (1.6 eV off, no better than no change), and oxynitrides, the interface's own dipole and the other properties are unchecked.", "properties": {"barrier for holes": {"bar": "missed, with an error in a change of 0.63 eV, where 0.5 was allowed and predicting no change gives 1.03", "least_change_taken_as_resolved": "0.65 eV"}}, "failed": {"barrier for electrons": "an error in a change of 1.63 eV, against a bar of 0.50 and 1.60 for predicting no change"}}, "known_limit": "Against 12 measured cases on GaN and SiC, ten of this method's conduction edges were within about 0.8 eV, as often high as low. MgO's was about 3 eV too low, and that of an oxide of Al and Ti 1.5 eV too high. So a change in the barrier for electrons between insulators was no better than predicting none.", "caveats": ["By our own rule, a cell is partly crystallised if its cations' strongest Bragg peak is over half a perfect crystal's. Glassy ones have 0.15 to 0.4 of it, and some lie between.", "The hybrid's gaps of these glasses can miss those of real films by about 2 eV either way. Silica's is 9.9 eV against a measured 8.9 (Afanas'ev and Stesmans, 2000), and MgO's barriers on GaN are 2.3 eV for holes and 0.1 for electrons, against a measured 1.2 and 2.8 (Supardan and colleagues, 2019)."], "quench_ps": 13.8, "partly_crystallised": false, "density_g_cm3": 5.154, "optical_permittivity_zz": 3.536, "gap_ev": {"r2scan": 3.04, "hse06": 3.917, "dielectric_dependent_pbe0": 4.913, "dielectric_dependent_pbe0_with_vibrations": 4.631}, "cations": {"Al": {"anions_around": 4.0, "median_bond_angstrom": 1.781}, "Ba": {"anions_around": 5.475, "median_bond_angstrom": 2.711}}, "largest_force_left_ev_angstrom": 0.253, "structure_from_learned_potential": {"lattice_angstrom": [[13.042, 0.0, 0.0], [0.0, 13.042, 0.0], [0.0, 0.0, 13.042]], "sites_fractional": [["O", 0.3673, 0.812, 0.2057], ["Al", 0.3553, 0.1905, 0.6785], ["Ba", 0.8669, 0.9634, 0.2975], ["Ba", 0.218, 0.036, 0.5342], ["Al", 0.2384, 0.7169, 0.586], ["O", 0.0505, 0.2885, 0.7209], ["O", 0.5081, 0.5956, 0.9061], ["Al", 0.8527, 0.4038, 0.1743], ["Ba", 0.834, 0.271, 0.4747], ["O", 0.3343, 0.2918, 0.1729], ["Ba", 0.3677, 0.8305, 0.411], ["O", 0.4502, 0.1912, 0.0074], ["Ba", 0.3658, 0.4832, 0.2459], ["Ba", 0.4456, 0.0457, 0.8502], ["O", 0.9866, 0.4885, 0.7892], ["O", 0.1499, 0.0236, 0.9147], ["Ba", 0.481, 0.3565, 0.5903], ["O", 0.5534, 0.5158, 0.7024], ["O", 0.6978, 0.6732, 0.5072], ["Ba", 0.6769, 0.2459, 0.7613], ["O", 0.7548, 0.3114, 0.1991], ["Ba", 0.6383, 0.8015, 0.3579], ["Ba", 0.1757, 0.9755, 0.2345], ["O", 0.7234, 0.5803, 0.8291], ["O", 0.6171, 0.4015, 0.8879], ["O", 0.2902, 0.0706, 0.0978], ["O", 0.1755, 0.5143, 0.2262], ["Ba", 0.1171, 0.6246, 0.8978], ["O", 0.1913, 0.6916, 0.7125], ["O", 0.4875, 0.1906, 0.7144], ["O", 0.3702, 0.685, 0.5771], ["Ba", 0.8389, 0.4335, 0.921], ["Ba", 0.4243, 0.7682, 0.9852], ["Ba", 0.9116, 0.6857, 0.1427], ["O", 0.2176, 0.2275, 0.007], ["Ba", 0.9385, 0.1411, 0.72], ["O", 0.795, 0.5158, 0.1205], ["O", 0.3345, 0.0125, 0.3579], ["Ba", 0.55, 0.0646, 0.5598], ["O", 0.7457, 0.1389, 0.594], ["Ba", 0.5318, 0.798, 0.6789], ["Ba", 0.7855, 0.951, 0.6319], ["O", 0.4089, 0.8509, 0.8178], ["O", 0.4235, 0.3973, 0.4108], ["O", 0.8751, 0.9586, 0.8138], ["O", 0.2204, 0.8489, 0.5559], ["Ba", 0.0614, 0.5207, 0.3863], ["Al", 0.335, 0.1992, 0.0753], ["O", 0.7385, 0.7628, 0.1794], ["Ba", 0.3621, 0.5907, 0.7633], ["Ba", 0.0464, 0.8088, 0.4315], ["Al", 0.8193, 0.7323, 0.5191], ["O", 0.0662, 0.0875, 0.1035], ["O", 0.9152, 0.1484, 0.3311], ["Ba", 0.1792, 0.333, 0.8506], ["Ba", 0.5918, 0.3718, 0.302], ["O", 0.9514, 0.7202, 0.9619], ["Ba", 0.3318, 0.2088, 0.3513], ["O", 0.5987, 0.8828, 0.0401], ["O", 0.1582, 0.6532, 0.4975], ["Ba", 0.4209, 0.408, 0.9674], ["Ba", 0.4624, 0.9773, 0.1829], ["O", 0.0557, 0.8025, 0.2371], ["O", 0.3617, 0.1847, 0.5425], ["O", 0.0146, 0.1623, 0.5342], ["Ba", 0.1131, 0.3285, 0.1779], ["Al", 0.9656, 0.3902, 0.6985], ["O", 0.8204, 0.8514, 0.4546], ["O", 0.676, 0.4202, 0.4765], ["Al", 0.7019, 0.8856, 0.13], ["O", 0.3042, 0.3141, 0.7011], ["Ba", 0.7709, 0.5546, 0.3524], ["Ba", 0.8097, 0.7508, 0.8453], ["Al", 0.1728, 0.0981, 0.0208], ["Ba", 0.9945, 0.9212, 0.9776], ["Al", 0.0305, 0.1346, 0.4005], ["Ba", 0.2077, 0.7082, 0.1572], ["Ba", 0.6268, 0.2798, 0.0476], ["O", 0.0646, 0.003, 0.3925], ["O", 0.5752, 0.5908, 0.3042], ["O", 0.2256, 0.7647, 0.971], ["Ba", 0.5184, 0.5827, 0.4835], ["Ba", 0.6213, 0.6037, 0.1039], ["O", 0.9914, 0.4341, 0.572], ["O", 0.5283, 0.8821, 0.5039], ["Ba", 0.8794, 0.1644, 0.1156], ["O", 0.9115, 0.6525, 0.4582], ["O", 0.6596, 0.9563, 0.2396], ["O", 0.9377, 0.3498, 0.082], ["O", 0.2636, 0.4979, 0.9001], ["Al", 0.6001, 0.5256, 0.8332], ["Ba", 0.0161, 0.6238, 0.6418], ["O", 0.2992, 0.0768, 0.7213], ["O", 0.5197, 0.4415, 0.1264], ["O", 0.8158, 0.9471, 0.0818], ["Ba", 0.7151, 0.0051, 0.912], ["O", 0.8395, 0.3433, 0.7104], ["O", 0.1355, 0.2166, 0.3639], ["Ba", 0.7522, 0.5217, 0.6371], ["Ba", 0.2233, 0.8869, 0.7945], ["Ba", 0.1511, 0.3078, 0.5559], ["O", 0.7579, 0.1916, 0.9315], ["O", 0.6143, 0.9683, 0.7311], ["O", 0.8489, 0.7397, 0.6507], ["O", 0.9179, 0.4393, 0.2873]]}, "structure_after_r2scan": {"lattice_angstrom": [[12.742, -0.245, 0.753], [-0.245, 13.877, -0.22], [0.753, -0.22, 12.155]], "sites_fractional": [["O", 0.3685, 0.8248, 0.1886], ["Al", 0.3231, 0.1479, 0.6881], ["Ba", 0.8908, 0.9674, 0.2697], ["Ba", 0.1937, 0.0206, 0.5404], ["Al", 0.2398, 0.7089, 0.5803], ["O", 0.0377, 0.3706, 0.7759], ["O", 0.5074, 0.5827, 0.9723], ["Al", 0.8816, 0.4141, 0.1623], ["Ba", 0.8622, 0.2958, 0.4614], ["O", 0.3038, 0.3022, 0.1164], ["Ba", 0.3694, 0.8287, 0.4081], ["O", 0.4397, 0.1314, 0.0961], ["Ba", 0.375, 0.4787, 0.3129], ["Ba", 0.4432, 0.0395, 0.8588], ["O", 0.9453, 0.5387, 0.7284], ["O", 0.178, 0.9593, 0.9773], ["Ba", 0.4321, 0.3725, 0.7051], ["O", 0.5468, 0.5378, 0.734], ["O", 0.6816, 0.6925, 0.5155], ["Ba", 0.6663, 0.2485, 0.728], ["O", 0.762, 0.3433, 0.1487], ["Ba", 0.6577, 0.7929, 0.3385], ["Ba", 0.2009, 0.9427, 0.1993], ["O", 0.7153, 0.5506, 0.8776], ["O", 0.5654, 0.3873, 0.8852], ["O", 0.2035, 0.1184, 0.1345], ["O", 0.1992, 0.4946, 0.2367], ["Ba", 0.1098, 0.5467, 0.859], ["O", 0.1864, 0.6587, 0.7078], ["O", 0.4454, 0.1901, 0.7322], ["O", 0.3786, 0.7138, 0.5864], ["Ba", 0.8353, 0.4047, 0.9117], ["Ba", 0.468, 0.7661, 0.0118], ["Ba", 0.9442, 0.7005, 0.0953], ["O", 0.286, 0.1525, 0.9382], ["Ba", 0.9758, 0.1818, 0.7442], ["O", 0.852, 0.5319, 0.1233], ["O", 0.3248, 0.003, 0.3532], ["Ba", 0.5296, 0.0751, 0.541], ["O", 0.6714, 0.212, 0.5168], ["Ba", 0.5633, 0.8301, 0.6541], ["Ba", 0.8175, 0.005, 0.5838], ["O", 0.4292, 0.8334, 0.8329], ["O", 0.4027, 0.4005, 0.4892], ["O", 0.8955, 0.0112, 0.7611], ["O", 0.1898, 0.8312, 0.5841], ["Ba", 0.0609, 0.5365, 0.4082], ["Al", 0.3202, 0.1832, 0.0727], ["O", 0.7749, 0.7869, 0.1271], ["Ba", 0.3699, 0.6321, 0.7928], ["Ba", 0.0437, 0.8093, 0.4282], ["Al", 0.8015, 0.7497, 0.5405], ["O", 0.0525, 0.1277, 0.9613], ["O", 0.9453, 0.1523, 0.2996], ["Ba", 0.1587, 0.2971, 0.9028], ["Ba", 0.5982, 0.3289, 0.3865], ["O", 0.9517, 0.749, 0.8973], ["Ba", 0.3314, 0.1793, 0.3341], ["O", 0.6283, 0.8936, 0.0173], ["O", 0.2022, 0.667, 0.4511], ["Ba", 0.3443, 0.4677, 0.0257], ["Ba", 0.495, 0.9828, 0.199], ["O", 0.0623, 0.7905, 0.2266], ["O", 0.3417, 0.1626, 0.5407], ["O", 0.9625, 0.1432, 0.5377], ["Ba", 0.1066, 0.3138, 0.2183], ["Al", 0.9664, 0.42, 0.6769], ["O", 0.8312, 0.8505, 0.4539], ["O", 0.6903, 0.4557, 0.4754], ["Al", 0.73, 0.903, 0.1042], ["O", 0.1983, 0.2023, 0.7198], ["Ba", 0.7862, 0.5687, 0.352], ["Ba", 0.7555, 0.7329, 0.8942], ["Al", 0.1708, 0.084, 0.9961], ["Ba", 0.9876, 0.9383, 0.9099], ["Al", 0.0296, 0.1256, 0.4006], ["Ba", 0.2207, 0.6761, 0.183], ["Ba", 0.5835, 0.2805, 0.0549], ["O", 0.0557, 0.9992, 0.3846], ["O", 0.5739, 0.6159, 0.3079], ["O", 0.2518, 0.638, 0.9839], ["Ba", 0.5175, 0.5791, 0.5102], ["Ba", 0.6378, 0.5352, 0.1271], ["O", 0.0281, 0.4053, 0.5411], ["O", 0.5344, 0.8951, 0.4694], ["Ba", 0.8784, 0.1828, 0.0866], ["O", 0.9038, 0.6661, 0.4984], ["O", 0.6845, 0.957, 0.2335], ["O", 0.9793, 0.356, 0.0656], ["O", 0.2852, 0.446, 0.8328], ["Al", 0.5831, 0.5137, 0.8673], ["Ba", 0.9929, 0.7112, 0.6937], ["O", 0.3174, 0.0214, 0.7088], ["O", 0.5186, 0.398, 0.2005], ["O", 0.8371, 0.9799, 0.0509], ["Ba", 0.724, 0.0298, 0.8819], ["O", 0.8394, 0.3589, 0.6851], ["O", 0.1432, 0.2058, 0.3946], ["Ba", 0.7551, 0.54, 0.6526], ["Ba", 0.248, 0.8597, 0.7946], ["Ba", 0.1993, 0.3189, 0.5641], ["O", 0.7661, 0.2113, 0.904], ["O", 0.6265, 0.0196, 0.708], ["O", 0.79, 0.7737, 0.6846], ["O", 0.9222, 0.4228, 0.297]]}, "run_times": ["r²SCAN and HSE06 on the channel's crystal in our DFT code (8 atoms): 8 s on 16 vCPUs (Intel Xeon).", "melt and quench of the insulator on the channel with PET-MAD, 10 runs (264 atoms): 744 to 1,580 s each on 16 vCPUs (AMD EPYC, Intel Xeon).", "r²SCAN relaxation of the stack in our DFT code, 10 runs (360 atoms): 208 to 429 s each on 16 vCPUs (AMD EPYC, Intel Xeon).", "melt, quench and vibrations of the glass with PET-MAD, on its energy's gradient, 6 runs (105 atoms): 3,170 to 4,143 s each on 4 vCPUs (AMD EPYC).", "r²SCAN relaxation of the glass in our DFT code, 6 runs (105 atoms): 241 to 567 s each on 16 vCPUs (AMD EPYC).", "levels of the glass in our DFT code, once with HSE06 and twice with dielectric-dependent PBE0, 6 runs (105 atoms): 281 to 592 s each on 16 vCPUs (AMD EPYC, Intel Xeon)."]}